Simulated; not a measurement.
{"formula": "Sc2Ti4Ge3C3", "space_group": "C2/c", "property": "Bader charges", "method": {"name": "r²SCAN, with Bader's analysis of the density", "program": "our DFT code", "known_error": "In our tests on over 100 crystals, our DFT code's and VASP's mean charges of an element differed by 0.01 e in the median, and by about 0.3 e at most, in perchlorates, where our DFT code's match a calculation with all the electrons."}, "notes": ["A Bader charge is not an oxidation state: in a salt it's usually smaller, and in an alloy it also counts how the atoms share the space.", "Our own script averages the atoms' charges, and gives any maximum of the density on a bond between two like atoms of a non-metal or metalloid to those atoms.", "Electrons between the atoms, as in an electride, count as an atom's unless the density has a maximum there."], "structure": {"cell": {"a": 9.499, "b": 5.48, "c": 13.51, "beta": 103.63}, "sites": [["Sc", "8f", 0.0472, 0.0812, 0.899], ["Ti", "8f", 0.1115, 0.4118, 0.0839], ["Ti", "8f", 0.2244, 0.4191, 0.4161], ["Ge", "4e", 0, 0.5302, 0.25], ["Ge", "8f", 0.1938, 0.11, 0.2511], ["C", "4c", 0.25, 0.25, 0], ["C", "8f", 0.0865, 0.2598, 0.4999]], "relaxed_in": "r²SCAN", "starting_structure": "a calculated one from the Open Quantum Materials Database"}, "values": {"mean_charges_e": {"Sc": 1.62, "Ti": 1.56, "Ge": -1.08, "C": -2.07}, "mean_basin_volumes_Å3": {"Sc": 10.2, "Ti": 9.4, "Ge": 23.3, "C": 14.3}}, "ground_state": {"method": "r²SCAN", "program": "our DFT code", "energy_above_hull_meV_per_atom": 77, "magnetic_order": "none"}, "run_times": {"this_property": ["Our DFT code, r²SCAN single point with Bader charges (24 atoms, 288 k-points): 49 s on 16 vCPUs (Intel Xeon)."]}}